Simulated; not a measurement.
{"material": "amorphous SiO₂/largely crystalline HfO₂ with an oxide layer of 75% Be and 25% Ti", "family": "dipole layers between amorphous silica and largely crystalline hafnia", "design": {"dopant": "Ti", "codopant": "Be", "share": 75}, "added_cations_1e14_per_cm2": {"Be": 5.44, "Ti": 1.81}, "method": "Learned potentials made this structure. NEP89 quenched the two films, and PET-MAD relaxed them, and then, with every mass set to 25 u, melted the middle of the stack at 5000 K, held it at 3200 K for 4.5 ps, cooled it to 1400 K in 9 ps and then to 100 K, and relaxed it. r²SCAN at 500 eV (PAW, Γ point, dipole correction) then relaxed it for up to 12 steps, towards 0.12 eV/Å. Atoms tagged 0 stayed where the potentials put them, and those tagged 2 moved as one body. The undoped stacks' and crystalline oxides' values were calculated beforehand in the DFT code, with the same PAW files. A threshold shift is the vacuum step of a blank, which is the same stack with a layer of HfO₂, less this stack's.", "check_against_measurements": "This method missed its check: for six elements, differences between mean shifts were 0.32 V off, where 0.25 was allowed and predicting no change gives 0.44. That supports a large change's direction, and not its size. The other quantities are unchecked. No measured shift was compared for Be. Measured with Ti alone, in other stacks: about +0.25 V for 1 nm of its oxide (Maeng et al., Applied Physics Letters 96, 082905, 2010).", "limits": "There is no silicon channel, gate metal or fixed charge, and the layer was put at the interface by hand. The potentials have no explicit long-range electrostatics. PET-MAD's energies favour large dipoles more than r²SCAN's do, so it probably exaggerates differences between layers. The slab's free faces can set its gap. The melt's height is fixed by an assumed volume for each oxide, which the added thickness mostly repeats.", "note": "This is one small glass. Its step scatters from glass to glass by 0.6 to 1.2 V, depending on the layer, so only the mean of many is a prediction. A state's shares are as the DFT code divides it among the atoms, and another division would give other shares.", "zero_of_the_shifts": "The blank only adds HfO₂ to HfO₂, which should shift nothing, yet its vacuum step lies 0.26 ± 0.05 V from that of the stack with no layer, for an unknown cause. So the zero of these shifts is unsure by about that much, and those from the blank were mostly more negative than the measured ones.", "threshold_shift_of_all_cells_V": {"mean": 0.125, "standard_error": 0.074, "cells": 128, "mean_from_the_stack_with_no_layer": 0.389}, "r2SCAN": {"vacuum_step_hafnia_less_silica_eV": -1.003, "slab_gap_eV": 3.347, "highest_filled_state_shares": {"Si": 0.0, "O": 0.96, "Hf": 0.04, "Be": 0.0, "Ti": 0.0}, "lowest_empty_state_shares": {"Si": 0.01, "O": 0.21, "Hf": 0.02, "Be": 0.01, "Ti": 0.76}, "threshold_shift_V": -0.389, "largest_force_left_eV_per_angstrom": 0.096, "dopants": {"Be": {"effective_coordination_number": 3.66, "oxygen_bond_angstrom": 1.632, "share_of_its_oxygens_on_Si": 0.3, "share_of_its_oxygens_on_Hf": 0.7}, "Ti": {"effective_coordination_number": 4.5, "oxygen_bond_angstrom": 1.888, "share_of_its_oxygens_on_Si": 0.4, "share_of_its_oxygens_on_Hf": 0.5}}, "Si_O_Si_bridges": 44, "oxygens_on_one_Si": 8, "O_O_bonds": 0}, "structure_from_the_learned_potentials": {"cell_angstrom": [10.5, 10.5, 28.0], "elements": "Si O O O O O O O O O Si Si O Si O O O O O Si O O Si Si Si O O Si O O O O O Si Si Si Si O O O Si O Si O O Si O Si O O O O O O O Si Si O O Si O Si Si O O Si O O O O O Si Hf Hf O Hf Hf O O O Hf O Hf O O O O O O O O O O O Hf Hf O O O O O O O O O O O Hf O O O Hf O Hf Hf O Hf O O Hf O Hf Hf O O Hf O O Hf O O Hf Hf O Hf O O O Hf O Hf O O Hf Be O Be O Be O O Be O O O Ti O O O Be Be Ti", "tags": "010010000000111110100001100110100011110101010110101010110010011000011110111212122212222222211122112221121221121212111212122211122111212111121221111111111111111111", "positions_angstrom": [[1.001, 0.464, 6.3], [0.315, 8.962, 9.963], [0.733, 9.462, 5.673], [10.414, 1.648, 5.958], [2.547, 8.053, 10.746], [9.079, 9.995, 8.637], [3.467, 5.588, 7.512], [7.79, 6.24, 5.312], [2.524, 7.428, 5.686], [0.857, 7.606, 7.624], [3.625, 1.691, 6.763], [9.263, 5.832, 5.894], [10.227, 2.739, 11.804], [3.663, 8.958, 11.519], [8.415, 0.834, 12.196], [6.429, 5.796, 11.899], [6.397, 9.954, 13.02], [1.061, 4.887, 7.861], [0.673, 0.814, 13.172], [0.24, 6.236, 8.254], [2.949, 3.075, 7.25], [9.174, 3.035, 7.991], [0.988, 7.881, 6.022], [5.307, 6.701, 11.146], [3.078, 4.68, 11.095], [4.939, 6.402, 5.363], [7.831, 2.153, 5.934], [0.884, 1.551, 11.717], [0.489, 6.413, 9.852], [4.55, 7.909, 7.444], [4.83, 1.788, 10.326], [6.599, 3.22, 7.991], [0.977, 0.293, 7.905], [2.572, 4.368, 8.124], [8.639, 2.297, 11.6], [0.072, 10.321, 9.167], [7.784, 4.993, 11.453], [7.566, 9.31, 10.607], [10.41, 6.859, 5.302], [4.813, 7.925, 12.059], [3.802, 6.824, 6.479], [8.118, 2.214, 10.072], [9.294, 2.764, 6.368], [7.809, 4.753, 9.829], [5.089, 1.95, 6.096], [7.72, 9.845, 12.156], [2.624, 4.03, 9.693], [7.906, 3.385, 8.968], [2.47, 1.871, 11.659], [3.947, 0.714, 7.997], [2.366, 8.885, 16.571], [9.305, 6.053, 7.518], [0.408, 0.888, 10.327], [6.349, 5.993, 7.474], [1.815, 5.083, 12.086], [4.116, 2.124, 11.769], [7.565, 9.588, 8.967], [6.233, 4.165, 5.537], [9.101, 5.723, 11.927], [6.339, 5.727, 5.867], [6.504, 0.295, 8.742], [4.927, 0.514, 9.311], [0.983, 7.746, 10.694], [2.498, 0.951, 5.852], [7.126, 8.416, 7.948], [6.422, 2.822, 6.404], [9.533, 4.225, 5.642], [7.758, 3.532, 12.222], [5.887, 7.217, 9.756], [4.132, 3.747, 11.869], [4.337, 9.836, 10.299], [5.906, 7.376, 8.179], [1.65, 2.825, 18.684], [8.638, 8.52, 18.53], [0.942, 3.472, 14.574], [8.816, 7.037, 22.27], [5.343, 4.493, 15.089], [1.812, 8.291, 20.685], [3.355, 9.468, 18.933], [1.816, 0.316, 20.88], [3.565, 9.703, 21.169], [5.315, 8.291, 20.687], [9.257, 4.47, 14.913], [0.068, 5.887, 22.693], [3.565, 3.08, 22.64], [8.815, 5.564, 20.883], [0.065, 8.327, 22.642], [5.314, 3.041, 20.684], [7.061, 3.079, 22.639], [7.064, 8.33, 22.645], [3.566, 0.64, 22.694], [8.472, 6.784, 14.894], [10.392, 1.926, 18.6], [0.187, 4.484, 19.027], [3.565, 4.452, 21.169], [0.065, 9.702, 21.171], [8.007, 2.11, 17.044], [3.453, 3.941, 14.44], [0.066, 3.079, 22.638], [7.064, 0.64, 22.698], [1.816, 3.042, 20.684], [9.627, 4.586, 16.821], [2.838, 1.577, 17.642], [3.566, 5.889, 22.696], [1.033, 1.177, 15.516], [8.814, 8.291, 20.687], [5.317, 0.316, 20.879], [2.551, 2.546, 15.773], [0.586, 8.451, 14.816], [5.314, 5.566, 20.88], [4.761, 3.502, 16.63], [7.065, 9.702, 21.173], [5.555, 6.329, 15.568], [1.817, 7.036, 22.267], [3.937, 10.291, 17.16], [8.345, 9.252, 16.621], [6.979, 7.626, 16.065], [8.814, 0.315, 20.884], [2.938, 9.646, 12.799], [5.316, 1.787, 22.267], [7.023, 3.934, 18.961], [8.815, 1.788, 22.269], [5.315, 7.037, 22.269], [7.064, 5.89, 22.693], [3.558, 3.93, 19.11], [1.859, 10.106, 14.445], [3.457, 0.583, 15.32], [0.066, 0.64, 22.694], [1.816, 1.789, 22.267], [7.247, 3.928, 15.051], [1.076, 6.737, 17.389], [1.738, 8.297, 18.517], [7.064, 4.453, 21.169], [5.407, 1.091, 17.95], [0.066, 4.453, 21.168], [9.17, 2.47, 14.632], [6.693, 1.13, 15.105], [5.64, 9.278, 16.518], [8.972, 3.281, 18.409], [1.818, 5.567, 20.877], [5.251, 3.047, 18.538], [3.561, 8.33, 22.639], [8.814, 3.041, 20.685], [7.055, 0.31, 16.97], [0.599, 5.127, 17.52], [3.988, 5.916, 10.7], [7.733, 2.318, 15.326], [0.069, 9.211, 18.902], [0.128, 1.934, 14.456], [7.604, 7.012, 17.79], [0.452, 7.405, 12.179], [0.126, 5.8, 12.214], [1.711, 3.95, 17.019], [8.776, 8.864, 12.963], [0.052, 5.704, 13.88], [1.928, 5.018, 14.05], [4.874, 1.607, 13.059], [7.329, 9.861, 18.961], [2.334, 6.424, 14.996], [1.613, 7.479, 15.916], [5.924, 0.714, 13.753], [9.772, 7.638, 13.788]]}, "structure_after_r2SCAN": {"cell_angstrom": [10.5, 10.5, 28.0], "elements": "Si O O O O O O O O O Si Si O Si O O O O O Si O O Si Si Si O O Si O O O O O Si Si Si Si O O O Si O Si O O Si O Si O O O O O O O Si Si O O Si O Si Si O O Si O O O O O Si Hf Hf O Hf Hf O O O Hf O Hf O O O O O O O O O O O Hf Hf O O O O O O O O O O O Hf O O O Hf O Hf Hf O Hf O O Hf O Hf Hf O O Hf O O Hf O O Hf Hf O Hf O O O Hf O Hf O O Hf Be O Be O Be O O Be O O O Ti O O O Be Be Ti", "tags": "010010000000111110100001100110100011110101010110101010110010011000011110111212122212222222211122112221121221121212111212122211122111212111121221111111111111111111", "positions_angstrom": [[1.001, 0.464, 6.3], [0.279, 8.964, 10.016], [0.733, 9.462, 5.673], [10.414, 1.648, 5.958], [2.556, 7.978, 10.568], [9.079, 9.995, 8.637], [3.467, 5.588, 7.512], [7.79, 6.24, 5.312], [2.524, 7.428, 5.686], [0.857, 7.606, 7.624], [3.625, 1.691, 6.763], [9.263, 5.832, 5.894], [10.276, 2.641, 11.788], [3.64, 8.86, 11.416], [8.366, 0.791, 12.122], [6.385, 5.697, 11.854], [6.179, 9.994, 12.675], [1.061, 4.887, 7.861], [0.603, 0.548, 13.023], [0.24, 6.236, 8.254], [2.949, 3.075, 7.25], [9.174, 3.035, 7.991], [0.988, 7.881, 6.022], [5.282, 6.624, 11.099], [3.065, 4.639, 11.038], [4.939, 6.402, 5.363], [7.831, 2.153, 5.934], [0.916, 1.438, 11.698], [0.454, 6.397, 9.846], [4.55, 7.909, 7.444], [4.833, 1.699, 10.389], [6.599, 3.22, 7.991], [0.977, 0.293, 7.905], [2.572, 4.368, 8.124], [8.683, 2.272, 11.609], [0.078, 10.296, 9.157], [7.827, 5.079, 11.416], [7.584, 9.23, 10.556], [10.41, 6.859, 5.302], [4.748, 7.816, 12.022], [3.802, 6.824, 6.479], [8.076, 2.255, 10.113], [9.294, 2.764, 6.368], [7.862, 4.763, 9.815], [5.089, 1.95, 6.096], [7.633, 9.816, 12.073], [2.634, 3.932, 9.664], [7.906, 3.385, 8.968], [2.502, 1.806, 11.754], [3.947, 0.714, 7.997], [2.167, 8.527, 16.311], [9.305, 6.053, 7.518], [0.496, 0.895, 10.253], [6.349, 5.993, 7.474], [1.765, 4.982, 11.968], [4.125, 2.123, 11.796], [7.565, 9.588, 8.967], [6.233, 4.165, 5.537], [9.038, 6.036, 11.795], [6.339, 5.727, 5.867], [6.504, 0.295, 8.742], [4.923, 0.471, 9.305], [0.984, 7.724, 10.677], [2.498, 0.951, 5.852], [7.126, 8.416, 7.948], [6.422, 2.822, 6.404], [9.533, 4.225, 5.642], [8.018, 3.655, 12.279], [5.904, 7.184, 9.75], [4.149, 3.748, 11.837], [4.348, 9.744, 10.221], [5.906, 7.376, 8.179], [1.515, 2.417, 18.417], [8.496, 7.97, 18.239], [0.736, 3.103, 14.399], [8.674, 6.566, 21.987], [5.231, 3.85, 14.673], [1.67, 7.82, 20.403], [3.212, 9.021, 18.671], [1.674, -0.155, 20.597], [3.423, 9.232, 20.886], [5.173, 7.82, 20.405], [9.133, 4.0, 14.632], [-0.074, 5.416, 22.41], [3.423, 2.609, 22.358], [8.673, 5.093, 20.601], [-0.077, 7.856, 22.359], [5.172, 2.569, 20.401], [6.919, 2.608, 22.357], [6.922, 7.858, 22.362], [3.424, 0.169, 22.411], [8.231, 6.421, 14.606], [10.274, 1.517, 18.326], [0.037, 4.066, 18.764], [3.423, 3.981, 20.886], [-0.077, 9.23, 20.889], [7.907, 1.582, 16.882], [3.198, 3.581, 14.238], [-0.076, 2.607, 22.356], [6.922, 0.168, 22.416], [1.674, 2.57, 20.401], [9.475, 4.164, 16.555], [2.743, 1.18, 17.433], [3.424, 5.418, 22.414], [0.901, 0.772, 15.387], [8.672, 7.82, 20.405], [5.175, -0.156, 20.597], [2.439, 2.176, 15.559], [0.32, 8.079, 14.687], [5.172, 5.095, 20.598], [4.595, 2.947, 16.274], [6.923, 9.231, 20.891], [5.442, 5.705, 15.168], [1.675, 6.565, 21.985], [3.802, 9.884, 16.937], [8.169, 8.711, 16.366], [6.708, 7.099, 15.831], [8.672, -0.156, 20.602], [2.847, 9.511, 12.655], [5.174, 1.316, 21.985], [6.864, 3.486, 18.675], [8.673, 1.316, 21.986], [5.173, 6.566, 21.987], [6.922, 5.419, 22.411], [3.442, 3.527, 18.818], [1.69, 9.726, 14.327], [3.334, 0.213, 15.094], [-0.076, 0.168, 22.412], [1.674, 1.317, 21.984], [7.155, 3.416, 14.936], [0.828, 6.345, 17.148], [1.578, 7.876, 18.256], [6.922, 3.981, 20.886], [5.288, 0.623, 17.726], [-0.076, 3.981, 20.886], [9.049, 1.986, 14.473], [6.599, 0.699, 14.974], [5.462, 8.798, 16.275], [8.835, 2.851, 18.154], [1.676, 5.095, 20.594], [5.101, 2.606, 18.236], [3.419, 7.859, 22.356], [8.672, 2.57, 20.402], [6.936, -0.204, 16.781], [0.412, 4.71, 17.262], [3.978, 5.852, 10.592], [7.655, 1.862, 15.238], [-0.096, 8.762, 18.643], [0.018, 1.542, 14.332], [7.369, 6.497, 17.538], [0.533, 7.35, 12.175], [0.14, 5.774, 12.088], [1.578, 3.576, 16.779], [8.561, 8.772, 12.949], [-0.119, 5.366, 13.65], [1.729, 4.708, 13.921], [4.969, 1.806, 13.145], [7.205, 9.331, 18.702], [2.139, 6.115, 14.832], [1.324, 7.142, 15.683], [5.818, 0.582, 13.653], [9.481, 7.361, 13.589]]}, "run_times": ["melt and quench of 2 cells with the learned potential PET-MAD, 64 runs (162 atoms): 3,351 to 7,059 s each on 4 vCPUs (AMD EPYC).", "r²SCAN relaxation, 128 runs (162 atoms): 124 to 1,234 s each on 16 vCPUs (AMD EPYC, Intel Xeon).", "HSE06 single point, 4 runs (162 atoms): 381 to 1,154 s each on 16 vCPUs (AMD EPYC, Intel Xeon)."]}